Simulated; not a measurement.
{"formula": "Rb2AgCuF6", "space_group": "Fm-3m", "property": "magnetic ordering temperature, exchange couplings and magnons", "method": {"name": "r²SCAN+U (U = 3 eV on Cu) fit to collinear orders' energies, with a classical Monte Carlo", "program": "The DFT code and UppASD 6.0.2", "known_error": "Our tests had too few crystals with such spins to give its error."}, "notes": ["These values belong to the calculated collinear order, which may well not be the real one, and another order would have others.", "The couplings are from the energies of collinear orders, with the relaxed crystal held. 10 runs were made, in cells of up to 40 atoms. The k-meshes have 32 to 64 points.", "The Curie–Weiss temperature is much rougher than an ordering temperature, and can have the wrong sign where couplings compete.", "With the same couplings, quantum spins S would have mean-field and Curie–Weiss temperatures (S + 1)/S times as large as these classical ones.", "With a U the couplings and magnons may still be too strong. Classical spins order too low, which can hide that in the temperature.", "The remaining notes are on the crystal's structure and ground state.", "A non-collinear magnetic order, of which none was calculated, may be lower.", "In our tests on five chlorides and bromides, the gap in r²SCAN with a U was up to 1.5 eV too narrow. We have tested no fluoride, whose gap may be several eV too narrow.", "r²SCAN+U can choose the wrong magnetic order, or give one to a crystal that really has none.", "Where Cu is beyond divalent, the gap and the moments can be false: r²SCAN with a U gave both to LaCuO₃, whose films are paramagnetic metals (Wang et al., arXiv:2504.07369, 2025)."], "structure": {"cell": {"a": 8.467}, "sites": [["Rb", "8c", 0.25, 0.25, 0.25], ["Ag", "4a", 0, 0, 0], ["Cu", "4b", 0.5, 0.5, 0.5], ["F", "24e", 0.2716, 0, 0]], "relaxed_in": "r²SCAN+U (U = 3 eV on Cu)", "starting_structure": "a calculated one from the Open Quantum Materials Database"}, "values": {"neel_temperature_K": null}, "ground_state": {"method": "r²SCAN+U", "program": "dft", "energy_above_hull_meV_per_atom": 14, "magnetic_order": "antiferromagnetic"}, "notes_on_the_results": {"notes": ["Without a U, this fit gave KCuF₃ five times its measured temperature, so with spins on Cu none of the figures below is given as a value.", "They are fitted to E = −Σ J e·e over pairs of unit vectors, so a positive J favours parallel spins. There are 2 couplings, out to 8.5 Å, which take in those of longer bonds. The fit misses the energies by 1.0 meV per spin, where those energies span 47 meV per spin. So large a misfit could hide weak couplings that matter, so the results are rough. The spins are Cu 2.0 μB, by the orders' net moments.", "The chief couplings in meV, each with the first atom's number of such neighbours and how their spins lie: Cu–Cu −5.21 (12 at 5.99 Å, half opposed), −2.32 (6 at 8.47 Å, opposed).", "All of one atom's couplings add up to: Cu +13.9 meV. In such a sum each counts as positive where it favours this order. In the model, parallel spins lie 45 meV per spin above this order, with the structure held.", "Cooled in UppASD, the model ends in another collinear order, 1.1 meV per spin below this order. That gain is 14.2% of the cooled state's energy. In that state the Cu–Cu pairs at 5.99 Å that are parallel in this order have a mean cosine of −0.33, and the Cu–Cu pairs at 5.99 Å that are opposed in this order have a mean cosine of −0.33. The gain is under twice what the fit misses its own energies by, so it doesn't show which state is really lower.", "In a classical Monte Carlo (UppASD) the cooled state orders at 16 K, against 63 K in mean field. That state isn't the collinear order that was calculated. The Curie–Weiss temperature is −296 K for these classical spins."]}, "run_times": {"this_property": ["r²SCAN+U single point, 4 runs (20 atoms, 64 k-points, spin-polarised): 15 to 21 s each on 4 vCPUs (AMD EPYC), summing to 72 s.", "r²SCAN+U single point, 6 runs (40 atoms, spin-polarised): from 12 s (32 k-points) to 29 s (36 k-points) on 16 vCPUs, summing to 1.7 min.", "UppASD, classical Heisenberg Monte Carlo temperature scan with the model's ground state (2 spins and 18 couplings per cell, supercells of some thousands of spins): 26 s on 16 vCPUs (AMD EPYC).", "Together these used 39 vCPU-minutes."]}}